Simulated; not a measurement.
{"title": "BH₂* → BH* + H*, at the two atoms of one dimer (Ge–BH₂ and Ge–H) on Ge(001)-2×1, strained by +1.5% in its plane", "sort": "decomposition of an adsorbed fragment", "process": "epitaxy on Ge from the vapour, or its doping, pretreatment or contamination", "equation": "BH₂* → BH* + H*", "surface": "Ge(001)-2×1, strained by +1.5% in its plane: rows of dimers, eight to a cell. It is clean but for the reacting site. The site is the two atoms of one dimer (Ge and Ge), of which the first bears BH₂ and the second H. In the equation, * marks a group on the surface.", "series": [{"series": "decomposition of an adsorbed fragment, as the strain changes (reaction: BH₂* → BH* + H*; crystal: Ge; face: (001)-2×1; cover of the other sites: none; other atom's group: H; at the two atoms of one dimer (Ge–BH₂ and Ge–H))", "what_changes": "the strain", "here": "strained by +1.5% in its plane"}, {"series": "decomposition of an adsorbed fragment, as the crystal changes (reaction: BH₂* → BH* + H*; face: (001)-2×1; cover of the other sites: none; site: the two atoms of one dimer; other atom's group: H; strain: strained by +1.5% in its plane)", "what_changes": "the crystal", "here": "Ge, at the two atoms of one dimer (Ge–BH₂ and Ge–H)"}, {"series": "decomposition of an adsorbed fragment, as the reaction changes (crystal: Ge; face: (001)-2×1; cover of the other sites: none; site: the two atoms of one dimer; other atom's group: H; strain: strained by +1.5% in its plane)", "what_changes": "the reaction", "here": "BH₂* → BH* + H*, at the two atoms of one dimer (Ge–BH₂ and Ge–H)"}], "method": {"slab": "The slab has 7 atomic layers, and was built, before its strain, at the bulk's r²SCAN+rVV10 lattice constants. Its lowest two layers are held, as is the underside's ending of H. The top's reconstruction and cover were chosen, and weren't tested against others. For this record DFT relaxed all but the 64 held atoms of the slab's 148 (BGe₁₁₂H₃₅), in a periodic cell of 16.24 by 16.24 Å at 90° (2.64 nm²) that is 25 Å high.", "dft": "Plane-wave PAW DFT in our DFT code, with a cutoff of 510 eV (around which the plane waves fade out), the single k-point (0.25, 0.25), Gaussian smearing of 0.02 eV and a dipole correction. Structures were converged on r²SCAN+rVV10's own forces, to 0.03 eV/Å unless a doubt says otherwise, by our optimiser, in which a learned potential only chooses the next point. Each energy is then a single point with a search for lower electronic states, magnetic ones included. The values in HSE06-D3(BJ), rev-vdW-DF2 and RPBE are such single points on r²SCAN+rVV10's structures, and not those methods' own minima or saddles. RPBE has no dispersion term, so can put a state that dispersion binds, as it does a large adsorbed molecule, far too high.", "search": "Paths were searched with the potential PET-MAD (PET-MAD-S 1.6, learned from r²SCAN without spin), with D3(BJ) added. From 10 choices of reacting atoms it relaxed 99 poses with the bonds half made, tried to climb from 12 of them to saddles, and drove the bonds from 10 other starts, and found 9 paths, repeats included. The choices were of these sorts: the group's H moves to a surface Ge atom that is two bonds from its site, and its B atom bonds to a surface Ge atom that is bonded to its site; the group's H moves to a surface Ge atom that is two bonds from its site, and its B atom bonds to a surface Ge atom that is two bonds from its site; the group's H moves to a surface Ge atom that is three or more bonds from its site, and its B atom bonds to a surface Ge atom that is bonded to its site; the group's H moves to a surface Ge atom that is three or more bonds from its site, and its B atom bonds to a surface Ge atom that is two bonds from its site. 3 of the lowest paths were then tried in DFT. The record gives one that runs downhill from the gas if there is one, and otherwise the lowest, preferring those without side reactions. Each saddle has a negative curvature in DFT, and was followed down on both sides. A lower path, or another reaction altogether, may exist.", "zero_point_terms": "They are harmonic, from the vibrations of 13 atoms at and around the reacting bonds, with all the others held. Each is for r²SCAN+rVV10's own states, and needn't suit a method whose value is between others.", "warnings": "The optimiser's points go through the program's interface for dynamics, which can warn of a trajectory's energy whenever the search jumps to an unrelated structure. A real change of electronic state at a given structure shows against its single point, and is then listed as a doubt."}, "known_errors": ["This sort of step missed our check against measurements. Against a barrier that we estimated from the measured lifetime of SiH₃ on Si(001) and an assumed prefactor, with zero-point terms added and the lowest of our mechanisms, r²SCAN+rVV10 was 0.34 eV too low (36% of its size). On the same structures the error was 0.34 eV (37%) in HSE06-D3(BJ), 0.53 eV (56%) in rev-vdW-DF2, 0.40 eV (43%) in RPBE.", "In 94 random steps of this kind, a second search with two to four times the tries found a path more than 0.1 eV lower, or one with no barrier, in 6, where barriers averaged 1.0 eV. Six slower ones hadn't ended, and neither search can find a mechanism that wasn't among its routes.", "On our structures, mostly of non-metals, VASP's single points repeated 133 of r²SCAN+rVV10's barriers to 0.008 eV on average (1% of their mean size), and 159 reaction energies to 0.012 eV (1%). A finer k-mesh moved such values by under 0.01 eV on average (under 1%), and by 0.17 eV at most.", "Energies are electronic ones, extrapolated to no smearing, with no zero-point, thermal or entropy terms and no spin–orbit coupling. They hold for this slab and coverage, and the slab's size wasn't varied for this case."], "doubts": ["Some of these results are doubtful; see the notes after them."], "reacting_bonds": {"site_and_mechanism": "the group's H moves to a surface Ge atom that is three or more bonds from its site, and its B atom bonds to a surface Ge atom that is bonded to its site", "bonds_to_form": ["H147–Ge8", "B146–Ge12"], "bonds_to_break": ["B146–H147"], "bonds_free_to_break_or_stay": ["Ge11–Ge12"]}, "outcome": "One saddle was found on the path.", "values": [{"quantity": "barrier", "definition": "The energy of the saddle less that of the surface before the step.", "eV": {"r²SCAN+rVV10": 1.72, "HSE06-D3(BJ)": 1.85, "rev-vdW-DF2": 1.61, "RPBE": 1.71}, "agreement": "The slab's 3 methods with dispersion span 0.24 eV, or 14% of r²SCAN+rVV10's value.", "zero_point_term_to_add_eV": {"r²SCAN+rVV10": -0.12}}, {"quantity": "reverse barrier", "definition": "The energy of the saddle less that of the path's end.", "eV": {"r²SCAN+rVV10": 1.22, "HSE06-D3(BJ)": 1.25, "rev-vdW-DF2": 1.02, "RPBE": 1.08}, "agreement": "The slab's 3 methods with dispersion span 0.23 eV, or 19% of r²SCAN+rVV10's value.", "zero_point_term_to_add_eV": {"r²SCAN+rVV10": -0.07}}, {"quantity": "reaction energy", "definition": "The energy of the path's end less that of the surface before the step. It's negative where the step releases energy. The product is the minimum in which this path ends, and may not be the lowest.", "eV": {"r²SCAN+rVV10": 0.49, "HSE06-D3(BJ)": 0.59, "rev-vdW-DF2": 0.59, "RPBE": 0.63}, "agreement": "The slab's 3 methods with dispersion agree on the sign, and span 0.10 eV, or 20% of r²SCAN+rVV10's value. RPBE, without dispersion, has the same sign as r²SCAN+rVV10.", "zero_point_term_to_add_eV": {"r²SCAN+rVV10": -0.05}}, {"quantity": "reaction energy to the lowest product found", "definition": "The same equation's energy, to the lowest product of a separate search over sites and conformers, which was built by rule and relaxed by DFT. No path to that product was calculated. This case's series take this value. Its route or site, before it relaxed: the group's B atom bridges to a Ge atom of the next dimer along the row, and what it loses takes that dimer's other atom. In it Ge15 is bonded to B146, Ge16, Ge31 and Ge27; Ge16 is bonded to H147, Ge28, Ge32 and Ge15; B146 is bonded to H148, Ge15, Ge11 and Ge27; H147 is bonded to Ge16.", "eV": {"r²SCAN+rVV10": 0.01, "HSE06-D3(BJ)": 0.19, "rev-vdW-DF2": 0.23, "RPBE": 0.24}, "agreement": "The slab's 3 methods with dispersion agree on the sign, and span 0.22 eV."}], "rate_constants": {"about": "log₁₀ of rates in s⁻¹ over one saddle at one site, by harmonic transition-state theory. Each takes its method's energies, and r²SCAN+rVV10's quantum vibrations of the atoms that the zero-point terms cover, with those under 50 cm⁻¹ raised to that. The spread is that of the methods with dispersion. It isn't the whole error, since tunnelling, other paths, anharmonic motion and the other atoms' entropy are left out. None is given where a barrier is too low for the theory, or from a molecule that the method binds by under 3kT. They haven't been checked against measurements, and aren't rates of growth or etching.", "tables": [{"of": "From the surface before the step over the saddle.", "rates": [{"celsius": 300, "log10_per_second": {"r²SCAN+rVV10": -1.2, "HSE06-D3(BJ)": -2.4, "rev-vdW-DF2": -0.3, "RPBE": -1.2}, "spread_in_decades": 2.1}, {"celsius": 400, "log10_per_second": {"r²SCAN+rVV10": 0.9, "HSE06-D3(BJ)": -0.1, "rev-vdW-DF2": 1.7, "RPBE": 0.9}, "spread_in_decades": 1.8}, {"celsius": 500, "log10_per_second": {"r²SCAN+rVV10": 2.5, "HSE06-D3(BJ)": 1.6, "rev-vdW-DF2": 3.2, "RPBE": 2.5}, "spread_in_decades": 1.6}]}, {"of": "Backwards from the path's end over the saddle.", "rates": [{"celsius": 300, "log10_per_second": {"r²SCAN+rVV10": 2.7, "HSE06-D3(BJ)": 2.4, "rev-vdW-DF2": 4.4, "RPBE": 3.9}, "spread_in_decades": 2.0}, {"celsius": 400, "log10_per_second": {"r²SCAN+rVV10": 4.2, "HSE06-D3(BJ)": 4.0, "rev-vdW-DF2": 5.7, "RPBE": 5.3}, "spread_in_decades": 1.7}, {"celsius": 500, "log10_per_second": {"r²SCAN+rVV10": 5.3, "HSE06-D3(BJ)": 5.2, "rev-vdW-DF2": 6.6, "RPBE": 6.3}, "spread_in_decades": 1.4}]}]}, "states": {"about": "All of these are r²SCAN+rVV10's, unless a key names another method. An atom's number is its place in the cell, and a bonded neighbour is any atom within about 1.3 times the sum of the covalent radii, which at a saddle can be a mere contact. Energies count from the surface before the step, with any arriving gas far away. An imaginary wavenumber is from DFT's curvature along a direction that the optimiser's model gave, so its size is a lower limit. Stiff vibrations are the harmonic ones above 1300 cm⁻¹, of the atoms around the reacting bonds alone. Bader's charges are left out where their basins were doubtful, and on a slab with covalent bonds between like atoms, where their signs can mislead. Löwdin's are on another scale, and are too positive by the electrons that their orbitals miss, as their mean shows. A slab's gap and edges are those of the whole thin slab at its k-points, surface states and underside included, so they aren't the material's own. Those points omit Γ, so they can overstate even the slab's gap, and serve only to compare states. The dipole is the whole cell's, and is positive where its positive end is on top.", "in_order": [{"state": "the surface before the step", "is": "a minimum", "energy_eV": 0.0, "lengths_Å": {"H147–Ge8": 3.99, "B146–Ge12": 2.11, "B146–H147": 1.21, "Ge11–Ge12": 3.2}, "stiff_vibrations_per_cm": [1999, 2477, 2554], "bonded_neighbours_Å": {"Ge8": "Ge20 2.45, Ge24 2.46, Ge7 2.52", "Ge11": "B146 2.01, Ge23 2.45, Ge27 2.45", "Ge12": "H145 1.55, B146 2.11, Ge24 2.47, Ge28 2.47", "B146": "H148 1.20, H147 1.21, Ge11 2.01, Ge12 2.11", "H147": "B146 1.21"}, "loewdin_charges_e": {"Ge8": 0.21, "Ge11": 0.4, "Ge12": 0.3, "B146": -0.63, "H147": 0.08, "mean of all atoms": 0.03}, "gap_eV": {"r²SCAN+rVV10": 0.65, "HSE06-D3(BJ)": 1.0}, "band_edges_from_the_vacuum_eV": {"r²SCAN+rVV10": {"highest_filled": -5.23, "lowest_empty": -4.58}, "HSE06-D3(BJ)": {"highest_filled": -5.33, "lowest_empty": -4.33}}, "dipole_e_Å": -0.25}, {"state": "the path's start", "is": "a minimum", "energy_eV": 0.0, "lengths_Å": {"H147–Ge8": 4.0, "B146–Ge12": 2.1, "B146–H147": 1.2, "Ge11–Ge12": 3.2}}, {"state": "the saddle", "is": "a saddle", "energy_eV": 1.72, "lengths_Å": {"H147–Ge8": 1.72, "B146–Ge12": 2.05, "B146–H147": 2.0, "Ge11–Ge12": 3.4}, "angles_deg": {"B146–H147–Ge8": 135, "H147–B146–Ge12": 89, "Ge11–Ge12–B146": 34}, "imaginary_wavenumber_per_cm": 842, "stiff_vibrations_per_cm": [2022, 2617], "bonded_neighbours_Å": {"Ge8": "H147 1.72, Ge24 2.48, Ge7 2.53, Ge20 2.64", "Ge11": "B146 2.05, Ge23 2.41, Ge27 2.50", "Ge12": "H145 1.54, B146 2.05, Ge24 2.44, Ge28 2.47", "B146": "H148 1.19, Ge12 2.05, Ge11 2.05", "H147": "Ge8 1.72"}, "loewdin_charges_e": {"Ge8": 0.13, "Ge11": 0.33, "Ge12": 0.23, "B146": -0.34, "H147": -0.04, "mean of all atoms": 0.03}, "gap_eV": {"r²SCAN+rVV10": 0.64, "HSE06-D3(BJ)": 0.97}, "dipole_e_Å": -0.12}, {"state": "the path's end", "is": "a minimum", "energy_eV": 0.49, "lengths_Å": {"H147–Ge8": 1.55, "B146–Ge12": 2.03, "B146–H147": 4.5, "Ge11–Ge12": 3.44}, "stiff_vibrations_per_cm": [2018, 2034, 2613], "bonded_neighbours_Å": {"Ge8": "H147 1.55, Ge24 2.48, Ge20 2.48, Ge7 2.59", "Ge11": "B146 2.00, Ge23 2.44, Ge27 2.44", "Ge12": "H145 1.54, B146 2.03, Ge24 2.47, Ge28 2.48", "B146": "H148 1.19, Ge11 2.00, Ge12 2.03", "H147": "Ge8 1.55"}, "loewdin_charges_e": {"Ge8": 0.06, "Ge11": 0.31, "Ge12": 0.22, "B146": -0.28, "H147": -0.03, "mean of all atoms": 0.03}, "gap_eV": {"r²SCAN+rVV10": 0.63, "HSE06-D3(BJ)": 0.97}, "dipole_e_Å": -0.12}]}, "structures": {"about": "Positions in Å of the reacting groups and the atoms that hold them, with the vacuum along +z. The slab is periodic in its plane, so two bonded atoms may be printed a cell apart. The minima and saddles are r²SCAN+rVV10's.", "the path's start": "Ge7 8.76 4.08 15.62; Ge8 11.15 4.03 14.82; Ge11 8.66 8.12 15.16; Ge12 11.84 8.12 15.44; Ge20 12.09 1.89 14.05; Ge23 8.17 5.99 14.04; Ge24 12.12 6.14 14.00; Ge27 8.18 10.24 14.04; Ge28 12.13 10.10 14.00; H145 13.09 8.12 16.35; B146 10.08 8.12 16.58; H147 10.12 7.08 17.19; H148 10.12 9.16 17.19", "the saddle": "Ge7 8.57 4.01 15.58; Ge8 11.04 4.38 15.12; Ge11 8.75 7.90 15.04; Ge12 12.14 8.03 15.31; Ge20 12.04 2.09 14.28; Ge23 8.10 5.86 13.94; Ge24 12.16 6.14 13.77; Ge27 8.26 10.16 14.09; Ge28 12.15 10.12 13.99; H145 13.41 8.04 16.17; B146 10.38 7.56 16.25; H147 10.95 5.64 16.29; H148 10.24 7.56 17.43", "the path's end": "Ge7 8.80 4.08 15.69; Ge8 11.36 4.06 15.25; Ge11 8.60 8.11 14.93; Ge12 12.01 8.10 15.35; Ge20 12.05 1.99 14.07; Ge23 8.19 5.88 14.00; Ge24 12.12 6.04 13.98; Ge27 8.17 10.32 13.99; Ge28 12.13 10.14 13.96; H145 13.18 8.14 16.36; B146 10.16 8.17 16.18; H147 12.05 4.11 16.63; H148 10.01 8.24 17.36"}, "notes_on_the_results": {"doubts": ["As relaxed, the surface differs from the surface as it was built and described: it has gained 1 Ge–B bond."]}, "run_times": ["relaxations with the learned potential PET-MAD and D3(BJ) (148 atoms): 91 s on 8 vCPUs (AMD EPYC).", "r²SCAN+rVV10 relaxation in our DFT code, with the learned potential PET-MAD choosing the steps, 10 runs (148 to 150 atoms): 240 to 941 s each on 16 vCPUs (AMD EPYC, Intel Xeon).", "r²SCAN+rVV10 single point in our DFT code, with a search for lower electronic states, 12 runs (148 atoms): 248 to 774 s each on 16 vCPUs (AMD EPYC, Intel Xeon).", "search for the step's paths with the learned potential PET-MAD and D3(BJ) (148 atoms): 1,355 s on 16 vCPUs (AMD EPYC).", "r²SCAN+rVV10 search for saddles and their ends in our DFT code, with the learned potential PET-MAD choosing the steps (148 atoms): 3,225 s on 16 vCPUs (Intel Xeon).", "rev-vdW-DF2 single point in our DFT code, with a search for lower electronic states, 2 runs (148 atoms): 345 to 371 s each on 16 vCPUs (Intel Xeon).", "RPBE single point in our DFT code, with a search for lower electronic states, 2 runs (148 atoms): 259 to 307 s each on 16 vCPUs (Intel Xeon).", "a run of our DFT code that needed more memory, 3 runs (148 atoms): 613 to 924 s each on 16 vCPUs (AMD EPYC, Intel Xeon).", "HSE06-D3(BJ) single point in our DFT code, with a search for lower electronic states, 2 runs (148 atoms): 1,439 to 2,261 s each on 32 vCPUs (AMD EPYC 9755, Intel Xeon).", "rev-vdW-DF2 single points on 2 structures in our DFT code, with a search for lower electronic states (148 atoms): 689 s on 16 vCPUs (Intel Xeon).", "RPBE single points on 2 structures in our DFT code, with a search for lower electronic states (148 atoms): 492 s on 16 vCPUs (Intel Xeon).", "HSE06-D3(BJ) single points on 2 structures in our DFT code, with a search for lower electronic states (148 atoms): 3,428 s on 32 vCPUs (Intel Xeon).", "r²SCAN+rVV10 force constants by finite differences in our DFT code, 3 runs (148 atoms): 2,720 to 6,187 s each on 16 vCPUs (AMD EPYC, AMD EPYC 9755, Intel Xeon).", "search for the lowest product with the learned potential PET-MAD and D3(BJ) (148 atoms): 580 s on 16 vCPUs (AMD EPYC)."]}